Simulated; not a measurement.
{"material": "P6₃/mmc V₂AlC(0001) on I4/mmm NbGa₃(101)", "family": "joints between two conductors", "design": {"substrate": "NbGa3", "film": "V2AlC", "fit": 1}, "method": "One abrupt interface between two stoichiometric slabs in vacuum, at 0 K, with the film strained to the substrate. Indices are on the axes of each space group's standard setting. Each crystal was relaxed beforehand in r²SCAN+rVV10 in VASP. The learned potential PET-MAD ranked its faces and endings, and with D3 chose the arrangement, and but for magnetic metals and some other magnets set the film's thinning and inner displacements and each slab's far face, which DFT holds as they are. r²SCAN+rVV10 in our DFT code (PAW, 480 eV, dipole correction) relaxed up to 6 Å on each side of the interface, and the same atoms of each slab alone, for up to three pairs of endings. The values are those of the pair with the highest work of separation less the cost of its two cuts, which is the potential's less what the bare slabs gain in DFT.", "check_against_measurements": {"summary": "The works were compared with published values for 30 pairs. The 6 pairs of solid elements, whose values rest on estimated surface energies, were 0.27 J/m² off (root mean square), but the 24 of a metal on a carbide, nitride or boride, mostly measured as liquid drops and then raised by 28% (the median by which the solid metals' calculated surface energies exceed their liquids' measured surface tensions), were 1.3 J/m² too high on average, and their differences hardly beat predicting none (1.15 against 1.26 J/m²). The work functions of 41 faces, nearly all of elements, were 0.31 eV off, and 0.11 eV too low on average. Works between other compounds, and the distance, are unchecked. About a fifth of the library was added after this comparison: most of its magnets, ordered alloys and semimetals, every crystal of over 24 atoms, and those with Pr, Nd or a noble gas.", "properties": {"work of separation": {"bar": "missed, with an error in a change of 1.18 J/m², against a bar of 0.45 and 1.44 for predicting no change", "least_change_taken_as_resolved": "1.45 J/m²"}, "contact potential": {"bar": "missed, with an error in a change of 0.41 eV, against a bar of 0.30 and 0.82 for predicting no change", "least_change_taken_as_resolved": "0.45 eV"}}}, "warnings": ["Nothing tests how far the two crystals would react in time, or whether this interface could be grown. Other faces, endings or oxygen contents can give very different values."], "substrate": {"formula": "NbGa3", "space_group": "I4/mmm", "lattice_lengths_A": [3.779, 3.779, 8.69], "face": "(101)", "cells_in_the_ending": 1, "outer_planes_before_relaxing": "Ga, Nb at 0.9 Å, Ga at 1.7 Å, Ga at 2.6 Å", "on_the_relaxed_bare_face": "each element's outermost atom lies at a depth of 0.0 Å for Ga and 0.9 Å for Nb", "bare_work_function_eV": 4.55}, "film": {"formula": "V2AlC", "space_group": "P6_3/mmc", "lattice_lengths_A": [2.88, 2.88, 13.097], "face": "(0001)", "cells_in_the_ending": 1, "outer_planes_before_relaxing": "V, C at 1.1 Å, V at 2.3 Å", "on_the_relaxed_bare_face": "each element's outermost atom lies at a depth of 0.0 Å for V, 1.1 Å for C and 4.4 Å for Al", "note": "The lattice lengths are the unstrained crystal's, and the bare levels the strained film's.", "bare_work_function_eV": 4.89}, "fit": "5 cells of V₂AlC(0001) on 2 of NbGa₃(101), with [1-100] along [11-1], in 35.8 Å² and 72 atoms; the film is strained by +2.8% and −3.0% in the plane and +0.1% along its normal", "values": {"work_of_separation_J_per_m2": 4.4, "shortest_distance_across_A": 2.43, "contact_potential_eV": 0.33}, "standard_errors": {}, "definitions": {"work_of_separation_J_per_m2": "The energy to part the interface into two relaxed slabs, with the film still strained.", "shortest_distance_across_A": "The shortest distance between an atom of the substrate and one of the film.", "contact_potential_eV": "The film's work function less the substrate's, on the bare faces that join."}, "search": ["the learned potential PET-MAD, with D3's dispersion, relaxed 64 placings of 4 pairs of endings, and has a work of separation of 4.79 J/m² for this one", "NbGa₃ ends, before relaxing and in one cell of its face, in Ga, Nb at 0.9 Å, Ga at 1.7 Å, Ga at 2.6 Å", "V₂AlC ends, before relaxing and in one cell of its face, in V, C at 1.1 Å, V at 2.3 Å"], "other_endings": ["in the same DFT with NbGa₃ ending in Ga, Ga at 0.9 Å, Nb at 1.7 Å, Ga at 2.6 Å, which ranks 0.33 J/m² behind: contact potential +0.61 eV and work of separation 4.05 J/m², with a bare work function of 4.28 eV for NbGa₃ and V–Ga nearest across (its joined cell's furthest atom, of Ga, moved 0.99 Å)"], "bonding": "shortest distance across 2.43 Å (V–Ga, the film's atom first); contacts within 1.17 times their covalent radii and 0.7 Å of both atoms' shortest: V–Ga 16.8 per nm² at 2.43–2.89 Å, V–Nb 11.2 per nm² at 2.76–3.09 Å", "structure": {"cell_A": [[-1.889, 4.738, 0.0], [-5.668, -4.738, 0.0], [0.0, 0.0, 40.32]], "symbols": "Ga Ga Nb Ga Ga Ga Nb Ga Ga Ga Nb Ga Ga Ga Nb Ga Ga Ga Nb Ga Ga Ga Nb Ga Ga Ga Nb Ga Ga Ga Nb Ga Al V C V Al V C V Al V C V Al V C V Al V C V Al V C V Al V C V Al V C V Al V C V Al V C V", "substrate_atoms": 32, "positions_from_the_learned_potential_A": [[-1.88, 3.71, 7.34], [-5.67, -2.68, 7.99], [-1.89, 0.2, 8.95], [-1.89, 2.94, 9.88], [-5.67, -3.78, 10.67], [-5.67, -1.02, 11.56], [-1.89, 1.72, 12.43], [-1.89, 4.47, 13.3], [-5.67, -2.26, 14.16], [-1.89, 0.49, 15.02], [-1.9, 3.25, 15.89], [-5.65, -3.51, 16.75], [-5.66, -0.82, 17.64], [-1.9, 1.91, 18.48], [-3.86, -0.03, 19.43], [-5.71, -2.09, 20.04], [-3.77, -1.03, 7.34], [-3.78, 2.05, 7.99], [-5.67, 0.2, 8.95], [-3.78, -1.8, 9.88], [-3.78, 0.95, 10.67], [-1.89, -1.02, 11.56], [-3.78, -3.01, 12.43], [-3.78, -0.27, 13.3], [-3.78, 2.48, 14.16], [-5.67, 0.48, 15.03], [-3.77, -1.5, 15.88], [-3.8, 1.23, 16.76], [-1.91, -0.72, 17.63], [-3.75, -2.81, 18.54], [-7.52, -0.02, 19.4], [-3.71, 2.91, 19.99], [-1.96, -1.39, 32.98], [-4.87, 2.06, 30.78], [-3.24, 1.74, 29.66], [-1.98, -1.42, 28.52], [-4.88, 2.03, 26.37], [-1.99, -1.44, 24.19], [-3.25, 1.74, 23.02], [-4.91, 2.04, 21.93], [-4.61, -2.34, 32.98], [-5.62, -3.62, 30.78], [-5.88, 0.79, 29.66], [-4.63, -2.37, 28.52], [-5.64, -3.66, 26.37], [-4.6, -2.35, 24.23], [-5.9, 0.81, 23.13], [-5.64, -3.62, 22.04], [-4.23, 0.5, 32.98], [-5.25, -0.78, 30.78], [-3.61, -1.1, 29.66], [-4.25, 0.47, 28.52], [-5.26, -0.82, 26.37], [-4.23, 0.48, 24.2], [-3.6, -1.09, 23.05], [-5.26, -0.71, 22.0], [-1.58, 1.45, 32.98], [-2.6, 0.17, 30.78], [-0.97, -0.15, 29.66], [-1.6, 1.42, 28.52], [-2.62, 0.13, 26.37], [-1.64, 1.41, 24.21], [-0.97, -0.17, 23.1], [-2.58, 0.15, 21.88], [-6.87, -0.44, 32.98], [-2.22, 3.01, 30.78], [-6.26, -2.05, 29.66], [-6.89, -0.48, 28.52], [-2.24, 2.97, 26.37], [-6.89, -0.48, 24.24], [-6.25, -2.03, 23.15], [-2.16, 3.04, 21.97]], "relaxed_positions_A": [[-1.88, 3.71, 7.34], [-5.67, -2.68, 7.99], [-1.89, 0.2, 8.95], [-1.89, 2.94, 9.88], [-5.67, -3.78, 10.67], [-5.67, -1.02, 11.56], [-1.89, 1.72, 12.43], [-1.89, 4.47, 13.3], [-5.67, -2.26, 14.16], [-1.9, 0.49, 15.04], [-1.89, 3.23, 15.89], [-5.65, -3.51, 16.76], [-5.67, -0.82, 17.68], [-1.91, 1.89, 18.51], [-3.83, -0.03, 19.43], [-5.72, -2.08, 20.06], [-3.77, -1.03, 7.34], [-3.78, 2.05, 7.99], [-5.67, 0.2, 8.95], [-3.78, -1.8, 9.88], [-3.78, 0.95, 10.67], [-1.89, -1.02, 11.56], [-3.78, -3.01, 12.43], [-3.78, -0.27, 13.3], [-3.78, 2.48, 14.16], [-5.67, 0.47, 15.04], [-3.78, -1.51, 15.89], [-3.79, 1.24, 16.77], [-1.9, -0.76, 17.65], [-3.76, -2.82, 18.57], [-7.54, -0.02, 19.43], [-3.72, 2.88, 20.01], [-1.97, -1.44, 32.99], [-4.87, 2.01, 30.79], [-3.24, 1.69, 29.66], [-1.98, -1.47, 28.53], [-4.89, 1.98, 26.38], [-1.99, -1.47, 24.2], [-3.24, 1.71, 23.03], [-4.9, 2.02, 21.96], [-4.61, -2.39, 32.99], [-5.63, -3.67, 30.79], [-5.89, 0.75, 29.66], [-4.63, -2.42, 28.53], [-5.64, -3.71, 26.38], [-4.61, -2.38, 24.24], [-5.89, 0.78, 23.12], [-5.64, -3.63, 22.05], [-4.23, 0.45, 32.99], [-5.25, -0.83, 30.79], [-3.62, -1.15, 29.66], [-4.25, 0.42, 28.53], [-5.26, -0.87, 26.38], [-4.22, 0.45, 24.21], [-3.59, -1.12, 23.06], [-5.25, -0.75, 22.03], [-1.59, 1.4, 32.99], [-2.6, 0.12, 30.79], [-0.97, -0.2, 29.66], [-1.61, 1.37, 28.53], [-2.62, 0.08, 26.38], [-1.63, 1.38, 24.22], [-0.96, -0.2, 23.1], [-2.57, 0.13, 21.87], [-6.88, -0.49, 32.99], [-2.23, 2.96, 30.79], [-6.26, -2.1, 29.66], [-6.9, -0.52, 28.53], [-2.24, 2.92, 26.38], [-6.89, -0.5, 24.25], [-6.25, -2.05, 23.16], [-2.16, 3.02, 22.0]], "largest_force_eV_per_A": 0.049}, "run_times": ["structure search with the learned potential PET-MAD and D3 (72 atoms): 107 s on 16 vCPUs (Intel Xeon).", "r²SCAN+rVV10 relaxation of a slab in our DFT code, 5 runs (32 to 72 atoms): 47 to 236 s each on 16 vCPUs (Intel Xeon).", "r²SCAN+rVV10 single point of a slab in our DFT code, 5 runs (32 to 72 atoms): 30 to 186 s each on 16 vCPUs (AMD EPYC, Intel Xeon)."]}